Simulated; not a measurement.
{"formula": "AuAsS", "space_group": "Pca2_1", "property": "point defect", "of": {"defect": "Cl on S's site"}, "method": {"name": "DD-RSH-CAM supercell at one k-point, with the atoms held where r²SCAN+rVV10 left them after a search in PBEsol, and corrected for its size", "program": "VASP 6.6.1, with our DFT code for the band gap and the permittivities, and pydefect 0.10.1 for the correction", "known_error": "Seventeen donors' levels were 0.19 eV from measured ones on average, but the six deeper than 0.1 eV were 0.4 off and the worst 1.7."}, "notes": ["Charges from +1 to −3 were calculated, in a supercell of 48 atoms whose images lie 11.3 Å apart. There, at one mean-value k-point, away from Γ, VASP relaxed 20 defect structures with PBEsol, and then, with r²SCAN+rVV10, the best at each charge that the defect held. A relaxation stops, often at its first step in the second functional, once it is predicted to gain under 4 meV more in the first or 8 meV in the second, and that gain is counted. One that runs out of steps may have up to 50 meV left. The size correction (after Kumagai and Oba) uses a static permittivity of 9 to 21 by axis.", "VASP then ran DD-RSH-CAM on four of the defect's structures and on the perfect cell, with the atoms held. Those are the states that were stable in r²SCAN or might become so, and the hybrid hasn't tested any other charge. The valence-band top is the perfect cell's highest level, moved by r²SCAN's step from its k-point to the true top, and the gap of 0.7 eV is DD-RSH-CAM's by our DFT code. These values leave out spin–orbit coupling, which hardly changes the ground state's gap. DD-RSH-CAM's share of exact exchange falls from 100% at short range to 7% at long range, which is the inverse of the crystal's electronic permittivity, and is half way between at 0.4 Å. Where a band edge is made of d levels whose shell isn't full, DD-RSH-CAM's gap can be far too wide: by 1 to 3 eV in the monoxides from MnO to NiO (Liu et al., 2020, J. Phys.: Condens. Matter 32, 015502). In our tests it is 0.7 eV too wide in TiO₂, whose shell is empty, and in LiCoO₂, whose cobalt has no moment, it is 6.5 eV where HSE06 gives 4.2.", "Only the nearest neighbours are listed, so longer bonds may be left out."], "caution": "Some of these results are doubtful; see the notes after them.", "structure": {"cell": {"a": 7.948, "b": 5.825, "c": 5.666}, "sites": [["Au", "4a", 0.0016, 0.2494, 0], ["As", "4a", 0.0988, 0.1393, 0.4011], ["S", "4a", 0.0871, 0.6406, 0.1033]], "relaxed_in": "r²SCAN+rVV10", "starting_structure": "a calculated one from the Alexandria database"}, "values": {"host_band_gap_eV": 0.74, "stable_charges": [1, -1], "transition_levels": [{"charges": "+1/-1", "above_valence_band_eV": 0.48, "below_conduction_band_eV": 0.27}]}, "ground_state": {"method": "r²SCAN+rVV10", "program": "our DFT code", "energy_above_hull_meV_per_atom": 5, "magnetic_order": "none"}, "notes_on_the_results": {"notes": ["As the Fermi level rises through the gap, the defect's charge goes from +1 to −1. (+1/−1) lies 0.48 eV above the valence-band top and 0.27 eV below the conduction-band bottom. It takes more than one electron at once (negative U), and there the charge 0 lies 0.14 eV higher.", "Counting from the valence-band top, the study from r²SCAN+rVV10's energies, in HSE06's gap of 0.8 eV, has (+1/0) at 0.52 eV; (0/−1) at 0.61 eV. That puts (+1/0) 0.32 eV and (0/−1) 0.24 eV below HSE06's conduction-band bottom.", "At a charge of +1, it has 1 As at 2.36 Å and 2 Au at 2.55 to 2.61 Å, where S had 1 As at 2.27 Å and 2 Au at 2.44 Å. At a charge of −1, it has 1 As at 2.30 Å and 1 Au at 2.56 Å, where S had 1 As at 2.27 Å and 2 Au at 2.44 Å (of which 1 Au is now 3.37 Å away), and lies 0.6 Å off the site, and 2 Au atoms have moved 0.7 to 0.8 Å off their sites.", "At a charge of −3 at least one starting structure didn't settle, or rearranged the whole cell, and is left out.", "The remaining notes are on the crystal's structure and ground state.", "At its size, the gap in r²SCAN+rVV10 is typically 20 to 40% too narrow, by our tests, and can be under half the real one."]}, "run_times": {"this_property": ["Our DFT code, r²SCAN DFPT permittivity and Born charges with their ground state (12 atoms, 96 k-points, further k-points of its own for the field's response): 5.2 min on 4 vCPUs (Intel Xeon Platinum 8488C).", "Our DFT code, RPA@r²SCAN dielectric matrix at one q-point with its ground state (12 atoms, 2 k-points, 1,094 empty bands, 150 eV screening cutoff): 24 s on 16 vCPUs (AMD EPYC).", "Our DFT code, DD-RSH-CAM single point (12 atoms, 64 k-points): 2.1 min on 16 vCPUs (AMD EPYC).", "Our DFT code, DD-RSH-CAM's screened stand-in single point with band energies (12 atoms, 64 k-points, bands at 4 k-points): 3.5 min on 16 vCPUs (AMD EPYC).", "Our DFT code, r²SCAN single point, 2 runs (12 atoms): 13 s (36 k-points) and 23 s (150 k-points) on 4 vCPUs (AMD EPYC).", "Our DFT code, r²SCAN single point with band energies (12 atoms, 96 k-points, bands at 116 k-points): 12 s on 16 vCPUs (AMD EPYC).", "Our DFT code, r²SCAN single point with band energies, 6 runs (12 atoms): from 18 s (96 k-points, bands at 10 k-points) to 25 s (96 k-points, bands at 22 k-points) on 4 vCPUs (AMD EPYC), summing to 2.0 min.", "Our DFT code, HSE06 single point with band energies (12 atoms, 64 k-points, bands at 4 k-points): 2.4 min on 16 vCPUs (AMD EPYC).", "Our DFT code, r²SCAN DFPT Γ-point phonons, permittivity and Born charges with their ground state (12 atoms, 96 k-points, further k-points of its own for the field's response): 2.0 min on 16 vCPUs (AMD EPYC).", "pydefect, finite-size charge corrections, 24 runs: 2 to 3 s each on 4 vCPUs, summing to 49 s.", "Its runs, timed or not, include those on the perfect crystal, and the semilocal search for the defect's structures."]}}